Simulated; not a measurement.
{"formula": "CaMnP4O12", "space_group": "C2/c", "property": "effective masses", "method": {"name": "r²SCAN+U without spin–orbit coupling or phonons, as the bare bands' conductivity masses, averaged over each edge's carriers at 300 K", "program": "The DFT code and BoltzTraP2 26.3.1"}, "notes": ["A carrier's mass is the harmonic mean over directions.", "The distance to the next band is the least at one k-point, among the states within 0.1 eV of the edge.", "The moments are held in their order, which a real crystal may have lost at 300 K. Another order, even of nearly the same energy, can halve or double a heavy mass.", "Values are capped at 50 mₑ. A heavier mass is only rough, and the interpolation's noise can make it far too light.", "These masses can depend strongly on the U, and with the same U two codes differed by a quarter in one of our tests. Real carriers in such a crystal may hop as small polarons, which are left out.", "Coordinates of k are in the reciprocal axes of the conventional cell.", "The remaining notes are on the crystal's structure and ground state.", "In our tests on oxides of divalent Mn or Ni, the gap in r²SCAN with a U was mostly too narrow, by up to 1.8 eV.", "r²SCAN+U can choose the wrong magnetic order, or give one to a crystal that really has none."], "caution": "Some of these results are doubtful; see the notes after them.", "structure": {"cell": {"a": 12.406, "b": 8.751, "c": 10.178, "beta": 119.22}, "sites": [["Ca", "4e", 0, 0.5453, 0.25], ["Mn", "4c", 0.25, 0.25, 0], ["P", "8f", 0.0041, 0.2224, 0.4726], ["P", "8f", 0.1902, 0.0034, 0.6933], ["O", "8f", 0.0393, 0.3596, 0.4189], ["O", "8f", 0.051, 0.2436, 0.9253], ["O", "8f", 0.0878, 0.1211, 0.1702], ["O", "8f", 0.1217, 0.1129, 0.5504], ["O", "8f", 0.2109, 0.4248, 0.8269], ["O", "8f", 0.2271, 0.0851, 0.8355]], "relaxed_in": "r²SCAN+U (U = 1.7 eV on Mn)", "starting_structure": "a calculated one from the Materials Project"}, "values": {"electron_mass_mₑ": 0.54, "electron_masses_by_direction_mₑ": {"at 3° from [101]": 0.52, "along b": 0.54, "at 10° from [10−1]": 0.57}, "electron_density_of_states_mass_mₑ": 0.53, "effective_density_of_conduction_states_at_300_K_per_cm3": 9.8e+18, "conduction_bottom_at": "Γ", "distance_to_the_next_conduction_band_of_its_spin_eV": 0.38, "hole_mass_mₑ": "over 50", "hole_masses_by_direction_mₑ": {"at 3° from c": "over 50", "along b": "over 50", "at 3° from the normal to the bc plane": "over 50"}, "hole_density_of_states_mass_mₑ": 24, "effective_density_of_valence_states_at_300_K_per_cm3": 2.9e+21, "valence_top_at": "zone-boundary point k = (0.5, 0.5, 0)", "distance_to_the_next_valence_band_of_its_spin_eV": 0.05}, "ground_state": {"method": "r²SCAN+U", "program": "dft", "energy_above_hull_meV_per_atom": 1, "magnetic_order": "antiferromagnetic"}, "notes_on_the_results": {"notes": ["Holes, whose edge lies at the zone-boundary point k = (0.5, 0.5, 0): 71 mₑ at 3° from c, 150 along b and 840 at 3° from the normal to the bc plane, with a harmonic mean of 140. Their density-of-states mass, with all bands and valleys, is 23.5 mₑ. At the edge's own wavevector, the next band of its spin lies 0.08 eV lower. Among the states within 0.1 eV of the edge, that vertical distance falls to about 0.05 eV."], "on_the_method": {"known_error": "We have no test on magnets or on bands as narrow as its holes', whose masses depend strongly on the functional and the U, and whose real carriers often hop as small polarons."}}, "run_times": {"this_property": ["r²SCAN+U single point with band energies, 6 runs (36 atoms, 84 k-points, spin-polarised): from 38 s (bands at 1 k-point) to 3.7 min (bands at 320 k-points) on 16 vCPUs (AMD EPYC), summing to 13 min.", "BoltzTraP2, band interpolation and Boltzmann transport (36 atoms, 8 bands, 415 irreducible k-points): 5 s on 4 vCPUs (Intel Xeon).", "Together these used 3.5 vCPU-hours."]}}